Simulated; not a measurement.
{"formula": "NH4H2PO2", "space_group": "Cmme", "property": "effective masses", "method": {"name": "r²SCAN+rVV10 without spin–orbit coupling or phonons, as the bare bands' conductivity masses, averaged over each edge's carriers at 300 K", "program": "The DFT code and BoltzTraP2 26.3.1", "known_error": "We have no test on crystals of molecules, whose masses depend strongly on the functional, and whose real carriers often hop as small polarons."}, "notes": ["A carrier's mass is the harmonic mean over directions.", "The distance to the next band is the least at one k-point, among the states within 0.1 eV of the edge.", "Coordinates of k are in the reciprocal axes of the conventional cell.", "The remaining notes are on the crystal's structure and ground state.", "In a crystal of molecules, the gap in r²SCAN+rVV10 was typically 35 to 45% narrower than by G₀W₀ in our tests."], "values": {"electron_mass_mₑ": 0.86, "electron_masses_by_direction_mₑ": {"along a": 0.35, "along b": 2.6, "along c": 3.5}, "electron_density_of_states_mass_mₑ": 1.4, "effective_density_of_conduction_states_at_300_K_per_cm3": 4.3e+19, "conduction_bottom_at": "Γ", "distance_to_the_next_conduction_band_eV": 0.62, "hole_mass_mₑ": 2.4, "hole_masses_by_direction_mₑ": {"along a": 1.9, "along c": 2.3, "along b": 3.9}, "hole_density_of_states_mass_mₑ": 3.8, "effective_density_of_valence_states_at_300_K_per_cm3": 1.9e+20, "valence_top_at": "near k = (0, 0, 0.17)", "distance_to_the_next_valence_band_eV": 0.22}, "structure": {"cell": {"a": 7.32, "b": 11.461, "c": 3.851}, "sites": [["N", "4a", 0.25, 0, 0], ["H", "8n", 0.1514, 0.25, 0.1995], ["H", "16o", 0.1676, 0.0522, 0.8453], ["P", "4g", 0, 0.25, 0.4266], ["O", "8m", 0, 0.1361, 0.6242]], "relaxed_in": "r²SCAN+rVV10", "starting_structure": "a measured one from the Crystallography Open Database"}, "ground_state": {"method": "r²SCAN+rVV10", "program": "dft", "energy_above_hull_meV_per_atom": 21, "magnetic_order": "none"}, "notes_on_the_results": {"notes": ["The remaining notes are on the crystal's structure and ground state.", "Its volume ends 5% smaller than in the measured structure from which it began. The calculation leaves out thermal and zero-point expansion."]}, "run_times": {"this_property": ["r²SCAN+rVV10 single point with band energies, 6 runs (20 atoms, 60 k-points): from 4 s (bands at 65 k-points) to 10 s (bands at 320 k-points) on 16 vCPUs (AMD EPYC), summing to 38 s.", "r²SCAN+rVV10 single point with band energies (20 atoms, 60 k-points, bands at 1 k-point): 7 s on 4 vCPUs (AMD EPYC).", "BoltzTraP2, band interpolation and Boltzmann transport (20 atoms, 4 bands, 624 irreducible k-points): 25 s on 4 vCPUs (AMD EPYC).", "Together these used 12 vCPU-minutes."]}}